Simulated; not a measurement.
{"formula": "CeCo3B2", "space_group": "P6/mmm", "property": "relaxed structure and ground state", "method": {"name": "r²SCAN+rVV10", "program": "dft", "in_general": "The crystal is relaxed with density functional theory in a plane-wave PAW code, using r²SCAN+rVV10, with spin. That is r²SCAN, a meta-GGA functional, with the nonlocal rVV10 term for dispersion forces. DFT starts from a learned potential's guess (PET-MAD or PET-OMat) where that lies near the starting structure, and from the starting structure too where the guess goes far. A few collinear magnetic orders are tried wherever a moment survives, and the relaxation keeps the starting symmetry unless such an order lowers it. All this is at 0 K, for perfectly ordered crystals, without zero-point energy, spin–orbit coupling or a Hubbard U.", "caveats": ["In our tests, without rVV10, r²SCAN made most magnetic metals' net moments too large, a few by over half. A weak moment can be several times too large, and even a large one may not be real.", "r²SCAN puts the magnetic metals Cr, Fe and Co too low in energy beside many of their compounds, so one that has been made can seem unstable, most of all where that element is among its competing phases. In our tests, the formation energies of CoSb, Co₂P, Zr₂Co, HfCo₂, FeGe, FeSi and Cr₃Si lay about 0.1 to 0.2 eV per atom above measured ones, but those of Pt's alloys with Cr or Fe (CrPt₃, FePt, FePt₃ and Fe₃Pt) lay about as far below."]}, "notes": ["r²SCAN leaves the 4f electron of trivalent Ce at the Fermi level, which can make an insulator a metal. A partly filled 4f shell has several states in r²SCAN, and a calculation can end in one that is up to 0.1 eV per atom above the lowest. r²SCAN puts the magnetic metals Cr, Fe and Co too low in energy beside many of their compounds, so one that has been made can seem unstable, most of all where that element is among its competing phases. In our tests, the formation energies of CoSb, Co₂P, Zr₂Co, HfCo₂, FeGe, FeSi and Cr₃Si lay about 0.1 to 0.2 eV per atom above measured ones, but those of Pt's alloys with Cr or Fe (CrPt₃, FePt, FePt₃ and Fe₃Pt) lay about as far below.", "In our tests, without rVV10, r²SCAN made most magnetic metals' net moments too large, a few by over half. A weak moment can be several times too large, and even a large one may not be real."], "structure": {"cell": {"a": 5.109, "c": 2.889}, "sites": [["Ce", "1a", 0, 0, 0], ["Co", "3g", 0.5, 0, 0.5], ["B", "2c", "1/3", "2/3", 0]], "relaxed_in": "r²SCAN+rVV10", "starting_structure": "a measured one from the Crystallography Open Database", "before_relaxation": {"space_group": "P6/mmm", "cell": {"a": 5.061, "c": 3.038}, "sites": [["Ce", "1a", 0, 0, 0], ["Co", "3g", 0.5, 0, 0.5], ["B", "2c", "1/3", "2/3", 0]]}}, "values": {"volume_Å3_per_atom": 10.88, "density_g_per_cm3": 8.61, "formation_energy_eV_per_atom": -0.402, "cohesive_energy_eV_per_atom": 5.72, "band_gap_eV": 0.0, "magnetic_order": "ferrimagnetic", "net_spin_moment_μB_per_formula_unit": 0.0, "largest_atomic_spin_moment_μB": 0.71}, "measured": ["Measured at an unlisted temperature: a = 5.061 Å and c = 3.038 Å (Monatshefte für Chemie 104, 1623, 1973; COD 1510931). The relaxed volume is 3.1% smaller."], "notes_on_the_results": {"notes": ["Relaxed CeCo₃B₂: space group P6/mmm, 6 atoms in the primitive cell, 10.88 Å³ per atom, 8.61 g/cm³", "Neighbours: Ce has 2 Ce at 2.89 Å, 12 Co at 2.93 Å and 6 B at 2.95 Å. Co has 4 B at 2.06 Å, 4 Co at 2.55 Å and 4 Ce at 2.93 Å [2 more Co at 2.89 Å]. B has 6 Co at 2.06 Å and 3 Ce at 2.95 Å [BCo₆Ce₃ tricapped trigonal prism].", "Formation energy: −0.402 eV per atom, from fcc Ce (space group Fm-3m), ferromagnetic fcc Co (space group Fm-3m, lower in r²SCAN+rVV10 than its usual form) and α-rhombohedral B (space group R-3m).", "Magnetism: ferrimagnetic, with no net moment. Co spins are opposed in 2/3 of the Co–Co pairs at 2.55 Å and in none at 2.89 Å. The moments within atomic spheres, whose radii are about 0.4 of each atom's shortest bond and so grow with it, are Ce 0.52; Co 0.68 and −0.71 μB.", "This is the lowest state found from 14 collinear starts. On one structure close to the final one, rougher runs with fewer k-points give the states these energies in meV per Ce or Co atom, by the share of pairs that are opposed: this order (2/3 of Co–Co at 2.55 Å and 2/3 of Ce–Co at 2.93 Å), −9.3; Ce opposed to Co (none of Co–Co at 2.55 Å and all of Ce–Co at 2.93 Å), 0. With each relaxed and with the full k-points, this state lies 21 meV per Ce or Co atom below the state without moments.", "This order strains the crystal by up to 0.3%, which is averaged out in the structure above.", "Band gap (r²SCAN+rVV10): none, so it is a metal. The density of states at the Fermi level, averaged over about 0.1 eV, is 0.41 per eV per atom. Its spin polarisation is 38%, in favour of the spin of the positive moments."]}, "run_times": {"this_calculation": ["r²SCAN+rVV10 single point, 15 runs: from 6 s (6 atoms, 588 k-points, light settings) to 2.6 min (12 atoms, 294 k-points, spin-polarised, light settings) on 4 vCPUs, summing to 8.8 min.", "r²SCAN+rVV10 single point, 7 runs (spin-polarised): from 31 s (12 atoms, 288 k-points, light settings) to 2.9 min (12 atoms, 294 k-points, light settings) on 16 vCPUs, summing to 10 min.", "r²SCAN+rVV10 relaxation (6 atoms, 768 k-points, 7 steps): 72 s on 4 vCPUs (Intel Xeon).", "r²SCAN+rVV10 relaxation, 4 runs (spin-polarised): from 59 s (6 atoms, 832 k-points, 5 steps) to 5.6 min (12 atoms, 270 k-points, 8 steps) on 16 vCPUs, summing to 11 min.", "r²SCAN+rVV10 single point with band energies (6 atoms, 1,700 k-points, bands at 501 k-points, spin-polarised): 26 s on 16 vCPUs (AMD EPYC).", "Together these used 6.3 vCPU-hours."]}}